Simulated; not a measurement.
{"series": "Ions by the loss of H from IrH2Clₙ, in the gas", "what_changes": "the number of Cl ligands, n", "about": "These values are gathered from the members' own records, and the series may have further members that aren't given here. A pair of members is compared in the methods that have both. The methods disagree on it if two put it in opposite orders, each by more than any stated margin, and it's otherwise too close to tell if one is within that margin. Signs are counted likewise. A percentage is null where the mean size is within the margin. Agreement between methods doesn't show that they're right.", "quantities": [{"quantity": "the threshold at 0 K of dissociative attachment, with the electron on what is lost, in eV", "methods_and_checks": ["A threshold is the least energy that an electron has to bring for the parts at rest, with no barrier or resonance calculated, and a negative one means that the step gives out energy. Single points in PySCF, in a triple-zeta basis with diffuse functions (quadruple zeta for CCSD(T)), on ωB97X-D3(BJ) structures, with a shared spin–orbit shift and, unless the value is vertical, zero-point energy. A member may never have been made. Each ion has the lowest form that any start reached. Other isomers weren't searched for, and may lie lower. Thresholds of attachment aren't checked against measurements."], "members": [{"member": "e⁻ + IrH2 → IrH + H⁻", "ωB97M-V": 2.26, "PBE0-D3(BJ)": 2.4, "r²SCAN-D4": 2.44, "B2GP-PLYP-D3(BJ)": 2.49, "CCSD(T)": 2.38}, {"member": "e⁻ + IrH2Cl → IrHCl + H⁻", "ωB97M-V": 2.27, "PBE0-D3(BJ)": 2.44, "r²SCAN-D4": 2.5, "B2GP-PLYP-D3(BJ)": 2.57, "CCSD(T)": 2.44}, {"member": "e⁻ + IrH2Cl2 → IrHCl2 + H⁻", "ωB97M-V": 1.94, "PBE0-D3(BJ)": 2.1, "r²SCAN-D4": 2.06, "B2GP-PLYP-D3(BJ)": 2.21, "CCSD(T)": 2.01}], "agreement": {"margin": 0.05, "all methods": {"on_each_member's_sign": {"agree": 3, "disagree": 0}, "on_each_pair's_order": {"agree": 2, "disagree": 0, "too_close_to_tell": 1}}, "PBE0-D3(BJ) against ωB97M-V": {"on_each_member's_sign": {"agree": 3, "disagree": 0}, "on_each_pair's_order": {"agree": 2, "disagree": 0, "too_close_to_tell": 1}, "mean_difference": 0.157, "mean_absolute_difference_as_percent_of_the_mean_size": 7.3, "mean_absolute_difference_in_changes_between_members_as_percent_of_their_mean_size": 9.1}, "r²SCAN-D4 against ωB97M-V": {"on_each_member's_sign": {"agree": 3, "disagree": 0}, "on_each_pair's_order": {"agree": 2, "disagree": 0, "too_close_to_tell": 1}, "mean_difference": 0.177, "mean_absolute_difference_as_percent_of_the_mean_size": 8.2, "mean_absolute_difference_in_changes_between_members_as_percent_of_their_mean_size": 33.3}, "B2GP-PLYP-D3(BJ) against ωB97M-V": {"on_each_member's_sign": {"agree": 3, "disagree": 0}, "on_each_pair's_order": {"agree": 2, "disagree": 0, "too_close_to_tell": 1}, "mean_difference": 0.267, "mean_absolute_difference_as_percent_of_the_mean_size": 12.4, "mean_absolute_difference_in_changes_between_members_as_percent_of_their_mean_size": 21.2}, "CCSD(T) against ωB97M-V": {"on_each_member's_sign": {"agree": 3, "disagree": 0}, "on_each_pair's_order": {"agree": 2, "disagree": 0, "too_close_to_tell": 1}, "mean_difference": 0.12, "mean_absolute_difference_as_percent_of_the_mean_size": 5.6, "mean_absolute_difference_in_changes_between_members_as_percent_of_their_mean_size": 30.3}}}, {"quantity": "the threshold at 0 K of dissociative ionisation, in eV", "methods_and_checks": ["A threshold is the least energy that an electron has to bring for the parts at rest, with no barrier or resonance calculated, and a negative one means that the step gives out energy. Single points in PySCF, in a triple-zeta basis with diffuse functions (quadruple zeta for CCSD(T)), on ωB97X-D3(BJ) structures, with a shared spin–orbit shift and, unless the value is vertical, zero-point energy. A member may never have been made. Each ion has the lowest form that any start reached. Other isomers weren't searched for, and may lie lower. The check that follows covers only the members that are marked as within it. On 16 measured thresholds of dissociative ionisation (of halomethanes, three hydrides and three carbonyls), ωB97M-V is off by a mean of 0.25 eV (2.1%), which passes the limit of 3% that was set beforehand, as do its trends."], "members": [{"member": "e⁻ + IrH2 → IrH⁺ + H + 2 e⁻", "ωB97M-V": 11.83, "PBE0-D3(BJ)": 11.8, "r²SCAN-D4": 11.95, "B2GP-PLYP-D3(BJ)": 11.82, "CCSD(T)": 11.84}, {"member": "e⁻ + IrH2Cl → IrHCl⁺ + H + 2 e⁻", "ωB97M-V": 12.09, "PBE0-D3(BJ)": 11.99, "r²SCAN-D4": 12.1, "B2GP-PLYP-D3(BJ)": 12.13, "CCSD(T)": 12.19}, {"member": "e⁻ + IrH2Cl2 → IrHCl2⁺ + H + 2 e⁻", "ωB97M-V": 12.46, "PBE0-D3(BJ)": 12.23, "r²SCAN-D4": 12.19, "B2GP-PLYP-D3(BJ)": 12.33, "CCSD(T)": 12.46}], "agreement": {"margin": 0.05, "all methods": {"on_each_member's_sign": {"agree": 3, "disagree": 0}, "on_each_pair's_order": {"agree": 3, "disagree": 0}}, "PBE0-D3(BJ) against ωB97M-V": {"on_each_member's_sign": {"agree": 3, "disagree": 0}, "on_each_pair's_order": {"agree": 3, "disagree": 0}, "mean_difference": -0.12, "mean_absolute_difference_as_percent_of_the_mean_size": 1.0, "mean_absolute_difference_in_changes_between_members_as_percent_of_their_mean_size": 31.7}, "r²SCAN-D4 against ωB97M-V": {"on_each_member's_sign": {"agree": 3, "disagree": 0}, "on_each_pair's_order": {"agree": 3, "disagree": 0}, "mean_difference": -0.0467, "mean_absolute_difference_as_percent_of_the_mean_size": 1.1, "mean_absolute_difference_in_changes_between_members_as_percent_of_their_mean_size": 61.9}, "B2GP-PLYP-D3(BJ) against ωB97M-V": {"on_each_member's_sign": {"agree": 3, "disagree": 0}, "on_each_pair's_order": {"agree": 3, "disagree": 0}, "mean_difference": -0.0333, "mean_absolute_difference_as_percent_of_the_mean_size": 0.5, "mean_absolute_difference_in_changes_between_members_as_percent_of_their_mean_size": 27.0}, "CCSD(T) against ωB97M-V": {"on_each_member's_sign": {"agree": 3, "disagree": 0}, "on_each_pair's_order": {"agree": 3, "disagree": 0}, "mean_difference": 0.0367, "mean_absolute_difference_as_percent_of_the_mean_size": 0.3, "mean_absolute_difference_in_changes_between_members_as_percent_of_their_mean_size": 15.9}}}, {"quantity": "the threshold at 0 K of dissociative attachment, with the electron on what remains, in eV", "methods_and_checks": ["A threshold is the least energy that an electron has to bring for the parts at rest, with no barrier or resonance calculated, and a negative one means that the step gives out energy. Single points in PySCF, in a triple-zeta basis with diffuse functions (quadruple zeta for CCSD(T)), on ωB97X-D3(BJ) structures, with a shared spin–orbit shift and, unless the value is vertical, zero-point energy. A member may never have been made. Each ion has the lowest form that any start reached. Other isomers weren't searched for, and may lie lower. Thresholds of attachment aren't checked against measurements."], "members": [{"member": "e⁻ + IrH2 → IrH⁻ + H", "note": "In the reference determinant of B2GP-PLYP-D3(BJ), IrH⁻ is a mixture of spins (⟨S²⟩ is 1.06, against 0.75 for a pure doublet), which makes B2GP-PLYP-D3(BJ) less sure.", "ωB97M-V": 1.89, "PBE0-D3(BJ)": 1.8, "r²SCAN-D4": 1.82, "B2GP-PLYP-D3(BJ)": 1.82, "CCSD(T)": 1.68}, {"member": "e⁻ + IrH2Cl → IrHCl⁻ + H", "note": "The spin–orbit shift, which is only rough for a transition metal's ions, is 0.38 eV for this value.", "ωB97M-V": 0.31, "PBE0-D3(BJ)": 0.42, "r²SCAN-D4": 0.5, "B2GP-PLYP-D3(BJ)": 0.38, "CCSD(T)": 0.44}, {"member": "e⁻ + IrH2Cl2 → IrHCl2⁻ + H", "ωB97M-V": -0.3, "PBE0-D3(BJ)": -0.13, "r²SCAN-D4": 0.04, "B2GP-PLYP-D3(BJ)": -0.23, "CCSD(T)": -0.24}], "agreement": {"margin": 0.05, "all methods": {"on_each_member's_sign": {"agree": 2, "disagree": 0, "too_close_to_tell": 1}, "on_each_pair's_order": {"agree": 3, "disagree": 0}}, "PBE0-D3(BJ) against ωB97M-V": {"on_each_member's_sign": {"agree": 3, "disagree": 0}, "on_each_pair's_order": {"agree": 3, "disagree": 0}, "mean_difference": 0.0633, "mean_absolute_difference_as_percent_of_the_mean_size": 14.8, "mean_absolute_difference_in_changes_between_members_as_percent_of_their_mean_size": 11.9}, "r²SCAN-D4 against ωB97M-V": {"on_each_member's_sign": {"agree": 2, "disagree": 0, "too_close_to_tell": 1}, "on_each_pair's_order": {"agree": 3, "disagree": 0}, "mean_difference": 0.153, "mean_absolute_difference_as_percent_of_the_mean_size": 24.0, "mean_absolute_difference_in_changes_between_members_as_percent_of_their_mean_size": 18.7}, "B2GP-PLYP-D3(BJ) against ωB97M-V": {"on_each_member's_sign": {"agree": 3, "disagree": 0}, "on_each_pair's_order": {"agree": 3, "disagree": 0}, "mean_difference": 0.0233, "mean_absolute_difference_as_percent_of_the_mean_size": 8.4, "mean_absolute_difference_in_changes_between_members_as_percent_of_their_mean_size": 6.4}, "CCSD(T) against ωB97M-V": {"on_each_member's_sign": {"agree": 3, "disagree": 0}, "on_each_pair's_order": {"agree": 3, "disagree": 0}, "mean_difference": -0.00667, "mean_absolute_difference_as_percent_of_the_mean_size": 16.0, "mean_absolute_difference_in_changes_between_members_as_percent_of_their_mean_size": 15.5}}}]}